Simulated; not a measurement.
{"formula": "Y2ZrIr2In3", "space_group": "Amm2", "property": "plasma frequency and Fermi velocity", "method": {"name": "r²SCAN", "program": "The DFT code and BoltzTraP2 26.3.1", "known_error": "In our tests on 28 metals, its plasma frequencies missed the measured ones by 13% in the median and were mostly too high, most of all in the magnets Fe and FeSn, at 1.7 and 2.6 times the measured."}, "notes": ["BoltzTraP2 interpolated the bands from 1392 irreducible k-points. The sums over the Fermi surface are at 300 K, without spin–orbit coupling. The plasma frequency is Drude's, unscreened. All electrons are taken to have one mean free path λ, which isn't calculated. Correlations that make electrons heavier are left out."], "values": {"plasma_frequency_eV": 3.6, "rms_fermi_velocity_1e5_m_per_s": 4.43, "resistivity_times_mean_free_path_1e-16_ohm_m2": 18.7, "lowest_plasma_frequency_eV": 2.81, "highest_plasma_frequency_eV": 4.72, "resistivity_times_mean_free_path_along_best_axis_1e-16_ohm_m2": 12.4, "resistivity_times_mean_free_path_along_worst_axis_1e-16_ohm_m2": 28.3}, "structure": {"cell": {"a": 3.517, "b": 13.088, "c": 7.641}, "sites": [["Y", "4d", 0, 0.2101, 0], ["Zr", "2a", 0, 0, 0.3582], ["Ir", "4e", 0.5, 0.1557, 0.2942], ["In", "2b", 0.5, 0, 0.0217], ["In", "4e", 0.5, 0.1143, 0.6686]], "relaxed_in": "r²SCAN", "starting_structure": "a calculated one from the Open Quantum Materials Database"}, "ground_state": {"method": "r²SCAN", "program": "dft", "energy_above_hull_meV_per_atom": 64, "magnetic_order": "none"}, "notes_on_the_results": {"notes": ["The plasma frequency is 4.72 eV along a, 2.96 along c and 2.81 along b, with a root mean square of 3.60. On their own k-mesh, these sums have 0.56 states per eV and atom at the Fermi level.", "The resistivity times λ is 12.4 × 10⁻¹⁶ Ω m² along a, 22.6 along c and 28.3 along b, with a harmonic mean of 18.7."]}, "run_times": {"this_property": ["r²SCAN single point with band energies (8 atoms, 240 k-points, bands at 80 k-points): 32 s on 4 vCPUs (AMD EPYC).", "r²SCAN single point with band energies, 6 runs (8 atoms, 240 k-points): from 19 s (bands at 210 k-points) to 45 s (bands at 1,392 k-points) on 16 vCPUs (AMD EPYC), summing to 2.7 min.", "BoltzTraP2, band interpolation and Boltzmann transport, 4 runs (8 atoms, 6 bands): from 4 s (80 irreducible k-points) to 10 s (1,392 irreducible k-points) on 4 vCPUs (AMD EPYC), summing to 22 s.", "Together these used 46 vCPU-minutes."]}}